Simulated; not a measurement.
{"formula": "Ag2PS3", "space_group": "P2_1/c", "property": "spin–orbit splittings at the band edges", "method": {"name": "r²SCAN with spin–orbit coupling", "program": "dft", "known_error": "In our tests on 11 semiconductors with no atom heavier than tellurium, r²SCAN's split-off energies were typically 5% under the measured ones (in Carrier and Wei, arXiv:cond-mat/0403409), while its gaps are usually too narrow, and its spin splittings have had only one test against measurement (Sakano et al., arXiv:1205.3005)."}, "notes": ["The bands, and so the gap, were made self-consistent with spin–orbit coupling, with no atom moved.", "The crystal has an inversion, which with time reversal keeps every level twofold, so no band's spins are split.", "Coordinates of k are in the reciprocal axes of the conventional cell.", "The remaining notes are on the crystal's structure and ground state.", "r²SCAN puts Cu's and Ag's filled d levels too high, so such a compound's gap is typically 0.6 to 1.1 eV too narrow, and can close."], "caution": "The crystal's structure or ground state is in some doubt; see the notes after the results.", "values": {"r²SCAN_gap_without_the_coupling_eV": 2.29, "r²SCAN_gap_with_the_coupling_eV": 2.28, "valence_top_at": "near k = (0.12, 0.33, −0.17)", "conduction_bottom_at": "Γ", "valence_spin_splitting_meV": 0, "valence_spin_splitting_coefficient_α_eV_Å": 0, "conduction_spin_splitting_meV": 0, "conduction_spin_splitting_coefficient_α_eV_Å": 0}, "structure": {"cell": {"a": 6.678, "b": 11.585, "c": 20.026, "beta": 93.4}, "sites": [["Ag", "4e", -0.0142, 0.1512, 0.1299], ["Ag", "4e", 0.0379, 0.1231, 0.8852], ["Ag", "4e", 0.0131, 0.5923, 0.1564], ["Ag", "4e", 0.4258, 0.697, 0.4952], ["Ag", "4e", 0.4078, 0.5405, 0.9043], ["Ag", "4e", 0.4151, 0.7086, 0.1997], ["P", "4e", 0.0396, 0.0947, 0.5126], ["P", "4e", 0.3305, 0.5037, 0.7319], ["P", "4e", 0.442, 0.0101, 0.1269], ["S", "4e", 0.0375, 0.6191, 0.8915], ["S", "4e", 0.1573, 0.6467, 0.7322], ["S", "4e", 0.1354, 0.6916, 0.0537], ["S", "4e", 0.1792, 0.1472, 0.2463], ["S", "4e", 0.1979, 0.0226, 0.0609], ["S", "4e", 0.3347, 0.1129, 0.4986], ["S", "4e", 0.3936, 0.6574, 0.3725], ["S", "4e", 0.4108, 0.1428, 0.8881], ["S", "4e", 0.4208, 0.0136, 0.7037]], "relaxed_in": "r²SCAN", "starting_structure": "a measured one from the Crystallography Open Database"}, "ground_state": {"method": "r²SCAN", "program": "dft", "energy_above_hull_meV_per_atom": 0, "magnetic_order": "none"}, "notes_on_the_results": {"notes": ["Without the coupling, neither edge is a threefold level that lies clear of the other bands, so no split-off energy is given.", "The remaining notes are on the crystal's structure and ground state.", "The crystal's relaxation moved far from the starting structure."]}, "run_times": {"this_property": ["r²SCAN+SOC single point with band energies (72 atoms, 6 k-points, with a search for the band edges over many further k-points): 2.6 min on 16 vCPUs (AMD EPYC)."]}}